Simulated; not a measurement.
{"formula": "Ba2YInSe5", "space_group": "Cmc2_1", "property": "relaxed structure and ground state", "method": {"name": "r²SCAN", "program": "VASP 6.6.1", "in_general": "The crystal is relaxed with density functional theory in VASP, a plane-wave PAW code, using r²SCAN, a meta-GGA functional, with spin. DFT starts from a learned potential's guess (PET-MAD or PET-OMat) where that lies near the starting structure, and from the starting structure too where the guess goes far. A few collinear magnetic orders are tried wherever a moment survives, and the relaxation keeps the starting symmetry unless such an order lowers it. All this is at 0 K, for perfectly ordered crystals, without zero-point energy, spin–orbit coupling, a Hubbard U or long-range dispersion forces. VASP gives the energies, forces and stresses, and our own optimiser moves the atoms and the cell, with the stress corrected for the finite cutoff."}, "structure": {"cell": {"a": 4.288, "b": 18.995, "c": 13.45}, "sites": [["Ba", "4a", 0, 0.1175, 0], ["Ba", "4a", 0, 0.1323, 0.3662], ["Y", "4a", 0, 0.2104, 0.6616], ["In", "4a", 0, 0.4465, 0.2448], ["Se", "4a", 0, 0.0503, 0.6325], ["Se", "4a", 0, 0.2909, 0.0226], ["Se", "4a", 0, 0.3126, 0.3097], ["Se", "4a", 0, 0.3553, 0.6801], ["Se", "4a", 0, 0.4955, 0.9137]], "relaxed_in": "r²SCAN", "starting_structure": "a measured one from the Crystallography Open Database", "before_relaxation": {"space_group": "Cmc2_1", "cell": {"a": 4.252, "b": 18.74, "c": 13.271}, "sites": [["Ba", "4a", 0, 0.1171, 0], ["Ba", "4a", 0, 0.1325, 0.3682], ["Y", "4a", 0, 0.211, 0.6635], ["In", "4a", 0, 0.4481, 0.2447], ["Se", "4a", 0, 0.0502, 0.6319], ["Se", "4a", 0, 0.291, 0.0235], ["Se", "4a", 0, 0.313, 0.3119], ["Se", "4a", 0, 0.357, 0.6816], ["Se", "4a", 0, 0.4951, 0.9156]]}}, "values": {"volume_Å3_per_atom": 30.43, "density_g_per_cm3": 5.29, "formation_energy_eV_per_atom": -1.929, "cohesive_energy_eV_per_atom": 4.51, "band_gap_eV": 1.62, "least_direct_gap_eV": 1.62, "magnetic_order": "none"}, "measured": ["Measured at 153 K: a = 4.252 Å, b = 18.740 Å and c = 13.271 Å (Yin et al., Inorganic Chemistry, 2012; COD 4329518). The relaxed volume is 3.6% larger. In the measured cell, the relaxed fractional coordinates put every atom within 0.04 Å of its measured place."], "notes_on_the_results": {"notes": ["Relaxed Ba₂YInSe₅: space group Cmc2_1, 18 atoms in the primitive cell, 30.43 Å³ per atom, 5.29 g/cm³", "Neighbours: Ba1 and Ba2 have 8 Se at 3.28 to 3.91 Å [more Se from 4.68 Å]. Y has 6 Se at 2.76 to 3.07 Å [YSe₆ octahedron, uneven bonds, angles 84 to 98°]. In has 4 Se (1 at 2.53, 2 at 2.62 and 1 at 2.69 Å) [InSe₄, with angles of 97, 102, 110 and 121°]. Se1 has 2 In at 2.62 Å (110° apart), 1 Y at 3.07 Å and 2 Ba at 3.65 and 3.91 Å. Se2 has 2 Y at 2.85 Å (98° apart) and 3 Ba (1 at 3.31 and 2 at 3.34 Å). Se3 has 1 In at 2.69 Å, 2 Y at 2.96 Å and 3 Ba (1 at 3.51 and 2 at 3.59 Å). Se4 has 1 Y at 2.76 Å and 4 Ba (2 at 3.28 and 2 at 3.30 Å). Se5 has 1 In at 2.53 Å and 4 Ba (2 at 3.30 and 2 at 3.36 Å). The shortest Y–In distance is 3.84 Å.", "Formation energy: −1.929 eV per atom, from bcc Ba (space group Im-3m), hcp Y (space group P6_3/mmc, ferromagnetic in r²SCAN, unlike the real metal; the moments lower it by about 40 meV per atom), tetragonal In (space group I4/mmm) and trigonal Se (space group P3_121).", "Magnetism: no moments survive from a start with parallel spins.", "Band gap (r²SCAN): 1.62 eV, direct, at Γ."]}, "run_times": {"this_calculation": ["VASP, r²SCAN single point (18 atoms, 10 k-points, spin-polarised, light settings): 17 min on 4 vCPUs (AMD EPYC).", "VASP, r²SCAN single point (18 atoms, 81 k-points): 5.2 min on 16 vCPUs (Intel Xeon).", "The learned potential PET-OMat, finite-difference Hessian to precondition DFT's relaxation (18 atoms): 9 s on 4 vCPUs (AMD EPYC).", "VASP, r²SCAN relaxation (18 atoms, 10 k-points, 4 steps): 6.1 min on 16 vCPUs (Intel Xeon).", "VASP, r²SCAN single point with band energies (18 atoms, 20 k-points, bands at 59 k-points): 10 min on 16 vCPUs (AMD EPYC).", "Together these used 6.9 vCPU-hours."]}}